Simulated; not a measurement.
{"formula": "GeSi", "space_group": "F-43m", "property": "a dopant's or impurity's charge states, levels and formation energy", "of": {"defect": "W on Ge's site"}, "series": ["Guests on Ge's site in GeSi (F-43m)", "W on Ge's site in different crystals"], "results": {"r²SCAN": {"method": {"name": "r²SCAN supercell at one k-point, searched from several starting structures in PBEsol, corrected for its size, and set against HSE06's band edges, with the energies of the states that are stable or nearly so from a larger supercell of 128 atoms at four k-points", "program": "VASP 6.6.1 for the supercells and the alignment of the band edges, and our DFT code for the host's permittivities, gap in HSE06 and competing phases, with our own scripts for the search, the relaxations and the size correction", "known_error": "As it's run here, against 33 measured levels of 4d and 5d metals on a site (21 in Si or Ge), this method was 0.18 eV off on average, or 14% of the gap (35% at worst), and mostly too high, where guessing mid-gap is 26% off. Any that it didn't find in the gap (5) count as at its edge. That passed our mark. The tests of the method as it's run here weren't blind: the calculation, and our rules for which values count, were refined after results on those cases had been seen, though nothing was fitted to them. Formation energies were checked only for 8 interstitial 3d metals in Si, and were 0.43 eV (16%) from measured ones on average, and mostly too low.", "formation_energies": "They are VASP's, all lowered by 0.07 eV, which is our DFT code's difference from it on single points at a charge of 0, each with its own elements. That is because VASP's PAW files here are lighter."}, "values": {"host_band_gap_in_HSE06_eV": 1.09, "stable_charges": [0, -1, -2], "further_charges_may_be_stable": true, "transition_levels": [{"charges": "0/-1", "above_valence_band_eV": 0.78, "below_conduction_band_eV": 0.31}, {"charges": "-1/-2", "above_valence_band_eV": 1.07, "below_conduction_band_eV": 0.02}], "formation_energy_with_fermi_level_at_valence_band_top_eV": {"0": 4.34, "-1": 5.12, "-2": 6.19, "-3": 8.0}, "formation_energy_with_fermi_level_in_mid_gap_eV": 4.34, "growth_for_these_energies": {"favours_the_defect": "most", "chemical_potentials_from_elements_at_0_K_eV": {"W": -0.93, "Ge": 0.0}, "in_equilibrium_with": ["the phases into which the crystal would decompose, in its place", "elemental Ge", "elemental Si", "solid WSi₂ from the Materials Project"]}, "unpaired_electrons": {"0": 2, "-1": 1, "-2": 0}, "capture_of_a_carrier": {"check_of_the_relaxation_energy": {"method": "r²SCAN in VASP, on its own structures, corrected for each cell's size", "in_the_first_supercell_at_one_k_point_eV": 0.07, "in_128_atoms_with_four_k_points_eV": 0.06, "note": "With those four the defect's level is a partly filled band, which can hide a real Jahn–Teller distortion, so that cell's value may itself be too low."}, "charge_before": -1, "captures": "hole", "zero_phonon_line_eV": 0.78, "relaxation_energy_eV": 0.07, "mean_phonon_energy_meV": null, "huang_rhys_factor": null, "classical_barrier_to_nonradiative_capture_eV": null, "emission_peak_if_radiative_eV": 0.71, "emission_width_at_300_K_eV": 0.14}}, "bader_charges": {"method": "Bader's partition of r²SCAN's density in our DFT code, on VASP's structures and spins, in units of e. They are usually much smaller than formal charges.", "by_the_cell's_charge": {"0": {"guest": 0.23, "atom_that_it_replaces": -0.34, "nearest_neighbours": [{"element": "Si", "count": 4, "mean_charge": 0.21, "in_the_perfect_crystal": 0.34}]}, "−1": {"guest": 0.14, "atom_that_it_replaces": -0.34, "nearest_neighbours": [{"element": "Si", "count": 4, "mean_charge": 0.26, "in_the_perfect_crystal": 0.34}]}, "−2": {"guest": 0.01, "atom_that_it_replaces": -0.34, "nearest_neighbours": [{"element": "Si", "count": 4, "mean_charge": 0.32, "in_the_perfect_crystal": 0.34}]}}}, "second_code": {"method": "Our DFT code repeated the stable states in r²SCAN as single points on VASP's structures and spins, with its own PAW files and its own energies of the elements. It then searched each for a lower electronic state, with the spin free and the atoms held. The structures, the band edges, any change in a larger supercell and any hydrogen-like estimate are taken from the first calculation, so those aren't checked.", "levels_above_valence_band": {"(0/−1)": {"VASP_eV": 0.78, "dft_eV": 0.79, "difference_as_percent_of_the_gap": 0.6}, "(−1/−2)": {"VASP_eV": 1.07, "dft_eV": 1.07, "difference_as_percent_of_the_gap": 0.1}}, "formation_energy_from_the_elements_in_mid_gap": {"VASP_eV": 3.47, "dft_eV": 3.41, "difference_as_percent": -1.9}, "search_by_charge": {"0": "It found no state more than 0.05 eV lower.", "−1": "It found no state more than 0.05 eV lower.", "−2": "It found no state more than 0.05 eV lower."}}, "g0w0": {"method": "Our DFT code ran G₀W₀ from r²SCAN, without spin–orbit coupling, on the host's own cell, with a k-mesh of 4×4×4, and on the defect's closed shells, with the supercell's 54 sites and one k-point. A closed shell's quasiparticle gives the level with the atoms held, and our own code corrects that for the cell's size, taking its charge as a point. VASP's energy of the relaxation that follows is added where an electron leaves, and subtracted where one arrives. A level that takes several electrons at once is the mean of its steps. These levels weren't converged in the cell's size or checked against measurements, and a d or f level can depend strongly on the functional from which G₀W₀ starts.", "host's_gap_eV": 1.18, "levels": {"(−1/−2)": {"r²SCAN's_level_as_percent_of_HSE06's_gap": 98, "G₀W₀'s_level_above_its_valence_band_eV": 1.16, "as_percent_of_its_gap": 99, "steps": [{"from_charge": -2, "to_charge": -1, "G₀W₀'s_level_with_the_atoms_held_eV": 1.12, "r²SCAN's_relaxation_energy_eV": 0.1, "change_in_a_larger_supercell_eV": -0.06}]}}}}, "HSE06": {"method": {"name": "HSE06 supercell at one k-point, with the atoms relaxed from where r²SCAN left them after a search in PBEsol, and corrected for its size, with r²SCAN's changes of energy in a larger supercell of 128 atoms at four k-points", "program": "Our DFT code, after the semilocal runs in VASP 6.6.1, with our own scripts for the search, the relaxations and the size correction", "known_error": "As it's run here, against 33 measured levels of 4d and 5d metals on a site (21 in Si or Ge), this method was 0.12 eV off on average, or 10% of the gap (32% at worst), and mostly too high, where guessing mid-gap is 26% off. Any that it didn't find in the gap (6) count as at its edge. That passed our mark. The tests of the method as it's run here weren't blind: the calculation, and our rules for which values count, were refined after results on those cases had been seen, though nothing was fitted to them."}, "values": {"host_band_gap_eV": 1.09, "stable_charges": [0, -1], "transition_levels": [{"charges": "0/-1", "above_valence_band_eV": 0.8, "below_conduction_band_eV": 0.29}]}}, "DD-RSH-CAM": {"method": {"name": "DD-RSH-CAM supercell at one k-point, with the atoms relaxed from where r²SCAN left them after a search in PBEsol, and corrected for its size, with r²SCAN's changes of energy in a larger supercell of 128 atoms at four k-points", "program": "Our DFT code, after the semilocal runs in VASP 6.6.1, with our own scripts for the search, the relaxations and the size correction", "known_error": "As it's run here, against 31 measured levels of 4d and 5d metals on a site (21 in Si or Ge), this method was 0.17 eV off on average, or 13% of the gap (32% at worst), and mostly too high, where guessing mid-gap is 25% off. Any that it didn't find in the gap (6) count as at its edge. That passed our mark. It gave no value for 2 more. The tests of the method as it's run here weren't blind: the calculation, and our rules for which values count, were refined after results on those cases had been seen, though nothing was fitted to them."}, "values": {"host_band_gap_eV": 1.01, "stable_charges": [0, -1], "transition_levels": [{"charges": "0/-1", "above_valence_band_eV": 0.78, "below_conduction_band_eV": 0.22}]}}}, "formation_energy_from_the_elements_in_mid_gap": {"about": "The guest comes from its element at 0 K, and any atom that it replaces returns to its own, so no compound limits their chemical potentials. The Fermi level is in the middle of HSE06's gap, and each method has its own lowest charge there. The elements have r²SCAN's structures and magnetic orders in each method, but for weak moments and moves worth under 0.05 eV, and any change that r²SCAN found in a larger supercell is added in each. Unless it's noted otherwise, the r²SCAN and rev-vdW-DF2 values are VASP's, shifted by our DFT code's difference from it on single points in r²SCAN. The HSE06 value comes from the same code and supercells as its levels, with no dispersion forces. The rev-vdW-DF2 value comes from single points in VASP on r²SCAN's structures and spins, at each charge within 0.5 eV of the lowest in r²SCAN. HSE06's and rev-vdW-DF2's formation energies haven't been checked against measurements. HSE06's value rests on elemental W, and a hybrid is poorly suited to a metal with partly filled d bands.", "r²SCAN": {"program": "VASP, shifted towards our DFT code", "charge": 0, "energy_eV": 3.41}, "HSE06": {"program": "our DFT code", "charge": 0, "energy_eV": 3.65, "by_charge_with_fermi_level_at_valence_band_top_eV": {"0": 3.65, "−1": 4.45}}, "rev-vdW-DF2": {"program": "VASP, shifted towards our DFT code", "charge": 0, "energy_eV": 3.55}, "agreement": {"on_the_sign": "they agree", "spread_eV": 0.24, "spread_as_percent_of_the_mean_size": 7}}, "explaining_quantities": {"about": "These are for the first supercell, and the charges that came out stable, except those whose energy is only an estimate. Each functional relaxes from the last one's structure, and stops once it's predicted to gain under 8 meV more (16 in r²SCAN, after its first step), so distances may be a few hundredths of an Å off its own minimum, or still the last one's. One k-point can split bonds that should be equal, by as much as 6% for a soft centre in a narrow gap, and so a splitting of that size doesn't show a real distortion. A guest's move off its site may be false too. Orbitals are Kohn–Sham ones at the supercell's one k-point, which misses the band edges, and count from that functional's own valence-band top with no correction for the cell's charge, so they aren't transition levels. The nearest atoms needn't all be bonded.", "host_band_edges_on_r²SCAN's_structure_with_the_mean_potentials_aligned": {"r²SCAN": {"valence_band_top_eV": 0.0, "conduction_band_bottom_eV": 0.78}, "HSE06": {"valence_band_top_eV": -0.21, "conduction_band_bottom_eV": 0.89}}, "host_static_permittivity_in_r²SCAN_principal_values": [13.0, 13.0, 13.0], "r²SCAN": {"moments_and_shares": "within VASP's atomic spheres", "nearest_atoms_of_the_replaced_atom_Å": {"Si": [2.4, 2.4, 2.41, 2.4]}, "by_charge": {"0": {"nearest_atoms_Å": {"Si": [2.44, 2.44, 2.45, 2.46]}, "guest_off_its_site_Å": 0.09, "largest_move_of_a_host_atom_Å": 0.09, "the_cell's_moment_μB": 2, "moment_on_the_guest_μB": 1.52, "highest_filled_orbital": {"eV": -0.32, "percent_on_the_guest": 7}, "lowest_empty_orbital": {"eV": 0.66, "percent_on_the_guest": 71}}, "-1": {"nearest_atoms_Å": {"Si": [2.39, 2.39, 2.41, 2.42]}, "guest_off_its_site_Å": 0.05, "largest_move_of_a_host_atom_Å": 0.04, "the_cell's_moment_μB": 1, "moment_on_the_guest_μB": 0.76, "highest_filled_orbital": {"eV": 0.36, "percent_on_the_guest": 72}, "lowest_empty_orbital": {"eV": 0.76, "percent_on_the_guest": 67}}, "-2": {"no_atom_moved_in_this_functional": true, "nearest_atoms_Å": {"Si": [2.34, 2.35, 2.36, 2.37]}, "guest_off_its_site_Å": 0.06, "largest_move_of_a_host_atom_Å": 0.09, "the_cell's_moment_μB": 0, "highest_filled_orbital": {"eV": 0.38, "percent_on_the_guest": 72}, "lowest_empty_orbital": {"eV": 1.16, "percent_on_the_guest": 39}}}}, "HSE06": {"moments_and_shares": "Hirshfeld's and Voronoi's, in our DFT code", "nearest_atoms_of_the_replaced_atom_Å": {"Si": [2.4, 2.4, 2.41, 2.4]}, "by_charge": {"0": {"nearest_atoms_Å": {"Si": [2.43, 2.43, 2.45, 2.45]}, "guest_off_its_site_Å": 0.11, "largest_move_of_a_host_atom_Å": 0.09, "the_cell's_moment_μB": 2, "moment_on_the_guest_μB": 1.54, "highest_filled_orbital": {"eV": -0.39, "percent_on_the_guest": 4}, "lowest_empty_orbital": {"eV": 1.12, "percent_on_the_guest": 40}}, "-1": {"no_atom_moved_in_this_functional": true, "nearest_atoms_Å": {"Si": [2.39, 2.39, 2.41, 2.42]}, "guest_off_its_site_Å": 0.05, "largest_move_of_a_host_atom_Å": 0.04, "the_cell's_moment_μB": 1, "moment_on_the_guest_μB": 0.76, "highest_filled_orbital": {"eV": 0.27, "percent_on_the_guest": 47}, "lowest_empty_orbital": {"eV": 1.26, "percent_on_the_guest": 34}}}}, "DD-RSH-CAM": {"moments_and_shares": "Hirshfeld's and Voronoi's, in our DFT code", "nearest_atoms_of_the_replaced_atom_Å": {"Si": [2.4, 2.4, 2.41, 2.4]}, "by_charge": {"0": {"nearest_atoms_Å": {"Si": [2.42, 2.42, 2.44, 2.45]}, "guest_off_its_site_Å": 0.12, "largest_move_of_a_host_atom_Å": 0.08, "the_cell's_moment_μB": 2, "moment_on_the_guest_μB": 1.56, "highest_filled_orbital": {"eV": -0.37, "percent_on_the_guest": 4}, "lowest_empty_orbital": {"eV": 1.06, "percent_on_the_guest": 38}}, "-1": {"nearest_atoms_Å": {"Si": [2.37, 2.38, 2.4, 2.4]}, "guest_off_its_site_Å": 0.07, "largest_move_of_a_host_atom_Å": 0.06, "the_cell's_moment_μB": 1, "moment_on_the_guest_μB": 0.78, "highest_filled_orbital": {"eV": 0.23, "percent_on_the_guest": 46}, "lowest_empty_orbital": {"eV": 1.14, "percent_on_the_guest": 34}}}}}, "structure": {"host": {"relaxed_in": "r²SCAN", "relaxed_by": "our DFT code", "cell": {"a": 5.547}, "sites": [["Ge", "4a", 0, 0, 0], ["Si", "4c", 0.25, 0.25, 0.25]], "starting_structure": "a calculated one from the Materials Project"}, "defect_in_r²SCAN": {"supercell_vectors_Å": [[-8.32, 0.0, 8.32], [0.0, 8.32, 8.32], [-8.32, 8.32, 0.0]], "the_16_nearest_atoms_from_the_guest_by_charge_Å": {"0": [["Si", 1.43, -1.35, -1.45], ["Si", -1.45, -1.34, 1.42], ["Si", 1.37, 1.5, 1.37], ["Si", -1.38, 1.49, -1.38], ["Ge", 0.0, -2.7, 2.79], ["Ge", 2.79, -2.7, 0.0], ["Ge", -0.02, -2.7, -2.81], ["Ge", -2.81, -2.7, -0.03], ["Ge", 2.77, 0.11, 2.77], ["Ge", -2.79, 0.11, -2.78], ["Ge", 2.78, 0.11, -2.8], ["Ge", -2.8, 0.11, 2.78], ["Ge", -0.02, 2.87, 2.77], ["Ge", 2.77, 2.87, -0.03], ["Ge", -2.78, 2.87, 0.01], ["Ge", 0.0, 2.87, -2.78]], "-1": [["Si", -1.41, -1.32, 1.41], ["Si", 1.41, -1.33, -1.4], ["Si", 1.34, 1.44, 1.4], ["Si", -1.36, 1.44, -1.39], ["Ge", -0.01, -2.72, -2.76], ["Ge", 0.0, -2.72, 2.77], ["Ge", -2.78, -2.73, 0.03], ["Ge", 2.78, -2.73, -0.02], ["Ge", 2.77, 0.07, 2.77], ["Ge", 2.78, 0.08, -2.77], ["Ge", -2.79, 0.07, -2.77], ["Ge", -2.78, 0.08, 2.79], ["Ge", 2.76, 2.82, 0.02], ["Ge", -2.76, 2.82, -0.01], ["Ge", -0.01, 2.85, -2.78], ["Ge", 0.0, 2.84, 2.79]], "-2": [["Si", 1.33, -1.41, -1.31], ["Si", -1.31, -1.41, 1.34], ["Si", 1.39, 1.32, 1.39], ["Si", -1.39, 1.33, -1.39], ["Ge", 2.75, -0.08, -2.73], ["Ge", -2.73, -0.07, 2.75], ["Ge", -0.01, 2.72, -2.77], ["Ge", -2.77, 2.72, -0.01], ["Ge", 2.78, 2.71, 0.03], ["Ge", 0.03, 2.71, 2.79], ["Ge", -2.78, -0.03, -2.77], ["Ge", -2.74, -2.82, 0.02], ["Ge", 0.02, -2.82, -2.74], ["Ge", 2.78, -0.03, 2.79], ["Ge", 2.76, -2.83, 0.0], ["Ge", -0.01, -2.83, 2.77]]}}}, "notes": {"on all the methods": ["Charges from +2 to −4 were calculated, in a supercell of 54 atoms whose images lie 11.8 Å apart. There, at one mean-value k-point, away from Γ, VASP relaxed 66 defect structures with PBEsol, and then, with r²SCAN, the best at each charge that the defect held. A relaxation stops, often at its first step in the second functional, once it is predicted to gain under 4 meV more in the first or 8 meV in the second (16 after its first step), and that gain is counted. One that runs out of steps may have up to 50 meV left. The size correction (after Kumagai and Oba) uses a static permittivity of 13.0. Of the structures in PBEsol, 28 began from random distortions, at charges of 0, −1 and −2. Where PBEsol left other forms near the best there, the lowest few were relaxed in r²SCAN too. Next, three in PBEsol began from the best structure of a nearby charge. Of the forms from PBEsol, the best with the guest on its site was also relaxed in r²SCAN, however high it lay, at +2 and −3. That stage lowered the first supercell's own state by 0.39 eV at −3.", "Only the nearest neighbours are listed, so longer bonds may be left out.", "Every value leaves out spin–orbit coupling, which in r²SCAN narrows the host's gap by 0.06 eV (7%). It is strong in the 5d shell of W, so any level or spin that involves that shell is less sure.", "The host was relaxed with its symmetry kept. On a coarser k-mesh that both codes took, VASP's gap with the supercell's PAW files differs from our DFT code's in HSE06 by +0.009 eV (+0.9%), and in DD-RSH-CAM by +0.058 eV (+5.8%). The conduction-band bottom is set by our DFT code's gap, so depths below it from VASP's cells would change by as much against VASP's own.", "DD-RSH-CAM's share of exact exchange comes from the electronic permittivity in r²SCAN, and wasn't made self-consistent. Fitted to the screening in the random-phase approximation on r²SCAN's bands, its inverse range is 1.22 Å⁻¹.", "The search can still miss a lower structure. In 91 settled defects of a random sample, twelve further random starting structures at each charge that they held lowered the least energy at some Fermi level by over 0.1 eV in 11, in r²SCAN's first supercell. The median of those falls was 0.4 eV (17% of the gap), and the largest 1.9 eV. Counting unstable charges too, 27 of 424 states fell by over 0.1 eV. This record's values include no such further random structures.", "At a charge of −3, the search's last stage replaced its earlier state, for a gain of under 0.5 eV. That earlier state could still be the lower in a larger supercell or a hybrid.", "To scale any error here, 0.1 eV is 9.1% of this crystal's gap in HSE06. The tests and other runs of ours that the methods' notes cite mostly used earlier builds of the programs."], "on r²SCAN": ["Aligned by the mean electrostatic potential, HSE06's valence-band top lies 0.21 eV below r²SCAN's, and its conduction-band bottom 0.11 eV above r²SCAN's, whose gap is 0.78 eV with the supercell's settings. Unless it is said below, a deep level stays put while those edges move, so its depth changes by that edge's shift.", "With r²SCAN, VASP also relaxed the states that are stable or nearly so in a larger supercell, of 128 atoms whose images lie 15.7 Å apart, and corrected them likewise. That changed their energies by +0.07 eV at 0, +0.04 eV at −1 and −0.02 eV at −2. In that cell they and the perfect crystal were last relaxed with four k-points in place of one, which by itself changed their energies by up to 0.07 eV. The results include those changes, while the structures and the relaxation that follows a capture are the first cell's. Any other charge takes the change of the nearest one that was repeated. Counting from the valence-band top, the first cell alone gave (0/−1) at 0.81 eV.", "At a charge of 0, with two unpaired electrons and 82% of the atoms' spin on one W, it has 4 Si at 2.45 Å, where Ge had 4 Si at 2.40 Å. At a charge of −1, with one unpaired electron and 81% of the atoms' spin on one W, it has 4 Si at 2.39 to 2.42 Å, where Ge had 4 Si at 2.40 Å. At a charge of −2, it has 4 Si at 2.34 to 2.37 Å, where Ge had 4 Si at 2.40 Å.", "These energies put the crystal 14 meV per atom above its competing phases of other formulas, which is within the functional's error, so it is taken as level with them, which narrows the chemical potentials' range or fixes them.", "At a charge of −1 the defect can capture a hole from the valence-band top, which frees 0.78 eV. The atoms then move, by 1.3 amu^½ Å in mass-weighted distance, and give 0.07 eV to phonons, so the emission peaks at 0.71 eV. They relax too little within the cell for the phonons' energy to be told from noise, but by a classical estimate the band is 0.14 eV wide at half its height at 300 K. As it came, that energy is 41 meV, for a Huang–Rhys factor of 1.7, which is only for information. The two states' parabolas cross 1.8 eV up, which is the classical barrier to capture without light. Any error in HSE06's gap passes into these energies. This isn't the light of a transition within W's own d or f shells, which wasn't calculated. With so little relaxation the barrier can't be told from noise either. In our tests of an earlier version of this method in GaN, emission peaks were 0.15 to 0.9 eV too low, or 4 to 26% of its gap.", "Where W has a partly filled d or f shell, its levels are less sure, since r²SCAN misplaces such a shell. At a charge of +2 a state with two unpaired electrons lay lowest in PBEsol, but had some of its charge in a band. So the one that was kept, with no unpaired electrons, may be an excited state, and that charge more stable than it seems. That near the conduction-band bottom, and at so high a charge, (−1/−2) may not lie in the gap at all, given the error of the correction for the cell's size.", "With the Fermi level at the valence-band top, the formation energy is 10.02 eV at a charge of −4. By these runs that charge is never stable, and in a larger cell the defect may not keep it.", "No formation energy is given at a charge of +2, where the spin that lay lowest in PBEsol had some of its charge in a band, so that the one that was kept may be an excited state.", "At a charge of −3, where it isn't stable, the last carriers may be the band's own, which only so small a cell holds near the defect. The level (−1/−2) lies inside r²SCAN's own conduction band, and would leave the gap if it moved with that edge to HSE06's.", "The chemical potentials rest on energies at 0 K in r²SCAN, by our DFT code, of the elements, the host and any competing phases, each relaxed within its symmetry and searched for lower magnetic states in small cells. Those phases were picked from lists of known and predicted crystals by earlier calculations and learned potentials' estimates, so one may have been missed. Unmeasured cells that seem to be only the host with a little of the guest weren't counted."], "on HSE06": ["Our DFT code then relaxed the perfect cell and nine of the defect's structures in HSE06, on the same lattice. The perfect cell's atoms hardly moved. The valence-band top is the perfect cell's highest level, moved by HSE06's step from its k-point to the true top, and the gap of 1.1 eV is HSE06's by our DFT code.", "At each structure's end our DFT code searched for a lower electronic state, with the net spin free. The atoms were held in that search, so it can miss a state that is lower only once they have moved. For the states that count it found none more than 0.03 eV lower.", "With r²SCAN, VASP also relaxed the states that are stable or nearly so in a larger supercell, of 128 atoms whose images lie 15.7 Å apart, and corrected them likewise. That changed their energies by +0.07 eV at 0, +0.04 eV at −1 and −0.02 eV at −2. In that cell they and the perfect crystal were last relaxed with four k-points in place of one, which by itself changed their energies by up to 0.07 eV. HSE06 wasn't run in that cell, and its energies at those charges are given the same changes. Any other charge takes the change of the nearest one that was repeated.", "As the Fermi level rises through the gap, the defect's charge goes from 0 to −1. (0/−1) lies 0.80 eV above the valence-band top and 0.29 eV below the conduction-band bottom. No positive state was found to be stable in the gap.", "Counting from the valence-band top, the study from r²SCAN's energies, in the same gap, has (0/−1) at 0.78 eV; (−1/−2) at 1.07 eV.", "At a charge of 0, with two unpaired electrons and 77% of the atoms' spin on one W, it has 4 Si at 2.43 to 2.45 Å, where Ge had 4 Si at 2.40 Å. At a charge of −1, with one unpaired electron and 73% of the atoms' spin on one W, it has 4 Si at 2.39 to 2.42 Å, where Ge had 4 Si at 2.40 Å.", "The defect's own relaxation in HSE06 gained 0.02 eV at +2, 0.00 eV at 0, 0.00 eV at −1, 0.01 eV at −2, 0.00 eV at −3 and 0.03 eV at −4.", "At a charge of −1 the defect can capture a hole from the valence-band top, which frees 0.80 eV. The atoms then move, by 1.3 amu^½ Å in mass-weighted distance, and give 0.09 eV to phonons, so the emission peaks at 0.71 eV. By the forces that set off that motion, the phonons' mean energy is 42 meV, and so the Huang–Rhys factor is 2.1. That makes the band 0.14 eV wide at half its height in the cold, and 0.17 eV at 300 K. The two states' parabolas cross 1.5 eV up, which is the classical barrier to capture without light. Any error in HSE06's gap passes into these energies. Stiff modes rule the phonons' mean energy, so the Huang–Rhys factor is a lower bound. This isn't the light of a transition within W's own d or f shells, which wasn't calculated. This hybrid's light, as it's calculated here, wasn't checked against measurement.", "Where W has a partly filled d or f shell, its levels are less sure, since its starting structures and spins come from semilocal functionals, and a hybrid too can misplace such a shell."], "on DD-RSH-CAM": ["Our DFT code then relaxed the perfect cell and nine of the defect's structures in DD-RSH-CAM, on the same lattice. The perfect cell's atoms hardly moved. The valence-band top is the perfect cell's highest level, moved by DD-RSH-CAM's step from its k-point to the true top, and the gap of 1.0 eV is DD-RSH-CAM's by our DFT code. DD-RSH-CAM's share of exact exchange falls from 100% at short range to 8% at long range, which is the inverse of the crystal's electronic permittivity, and is half way between at 0.4 Å.", "At each structure's end our DFT code searched for a lower electronic state, with the net spin free. The atoms were held in that search, so it can miss a state that is lower only once they have moved. For the states that count it found none more than 0.03 eV lower.", "With r²SCAN, VASP also relaxed the states that are stable or nearly so in a larger supercell, of 128 atoms whose images lie 15.7 Å apart, and corrected them likewise. That changed their energies by +0.07 eV at 0, +0.04 eV at −1 and −0.02 eV at −2. In that cell they and the perfect crystal were last relaxed with four k-points in place of one, which by itself changed their energies by up to 0.07 eV. DD-RSH-CAM wasn't run in that cell, and its energies at those charges are given the same changes. Any other charge takes the change of the nearest one that was repeated.", "As the Fermi level rises through the gap, the defect's charge goes from 0 to −1. (0/−1) lies 0.78 eV above the valence-band top and 0.22 eV below the conduction-band bottom. No positive state was found to be stable in the gap.", "Counting from the valence-band top, the study from r²SCAN's energies, in HSE06's gap of 1.1 eV, has (0/−1) at 0.78 eV; (−1/−2) at 1.07 eV. That puts (0/−1) 0.31 eV and (−1/−2) 0.02 eV below HSE06's conduction-band bottom.", "At a charge of 0, with two unpaired electrons and 78% of the atoms' spin on one W, it has 4 Si at 2.42 to 2.45 Å, where Ge had 4 Si at 2.40 Å. At a charge of −1, with one unpaired electron and 74% of the atoms' spin on one W, it has 4 Si at 2.37 to 2.40 Å, where Ge had 4 Si at 2.40 Å.", "The defect's own relaxation in DD-RSH-CAM gained 0.02 eV at +2, 0.01 eV at 0, 0.01 eV at −1, 0.00 eV at −2, 0.01 eV at −3 and 0.04 eV at −4.", "At a charge of −1 the defect can capture a hole from the valence-band top, which frees 0.78 eV. The atoms then move, by 1.4 amu^½ Å in mass-weighted distance, and give 0.13 eV to phonons, so the emission peaks at 0.65 eV. By the forces that set off that motion, the phonons' mean energy is 42 meV, and so the Huang–Rhys factor is 3.1. That makes the band 0.17 eV wide at half its height in the cold, and 0.21 eV at 300 K. The two states' parabolas cross 0.82 eV up, which is the classical barrier to capture without light. Any error in DD-RSH-CAM's gap passes into these energies. Stiff modes rule the phonons' mean energy, so the Huang–Rhys factor is a lower bound. This isn't the light of a transition within W's own d or f shells, which wasn't calculated. This hybrid's light, as it's calculated here, wasn't checked against measurement.", "Where W has a partly filled d or f shell, its levels are less sure, since its starting structures and spins come from semilocal functionals, and a hybrid too can misplace such a shell."]}, "run_times": ["HSE06 single point, with a search for lower states, in our DFT code, 2 runs (54 atoms): 12 to 18 s each on one H200.", "HSE06 relaxation, with a search for lower states, in our DFT code, 9 runs (54 atoms): 13 to 41 s each on one H200.", "HSE06 band edges of the host in our DFT code (2 atoms): 5 s on 16 vCPUs (AMD EPYC).", "HSE06 relaxation, with a search for lower states, in our DFT code (54 atoms): 245 s on 8 vCPUs (AMD EPYC).", "DD-RSH-CAM single point, with a search for lower states, in our DFT code, 2 runs (54 atoms): 16 to 29 s each on one H200.", "DD-RSH-CAM relaxation, with a search for lower states, in our DFT code (54 atoms): 13 s on one H100.", "DD-RSH-CAM band edges of the host in our DFT code (2 atoms): 7 s on 16 vCPUs (AMD EPYC).", "DD-RSH-CAM relaxation, with a search for lower states, in our DFT code, 8 runs (54 atoms): 21 to 64 s each on one H200.", "DD-RSH-CAM relaxation, with a search for lower states, in our DFT code (54 atoms): 479 s on 8 vCPUs (Intel Xeon).", "HSE06 single point of a reference in our DFT code, 2 runs (1 to 2 atoms): 14 to 20 s each on 8 vCPUs (AMD EPYC).", "r²SCAN single point, with a search for lower states, in our DFT code, 4 runs (54 atoms): 35 to 99 s each on 8 vCPUs (AMD EPYC, Intel Xeon).", "r²SCAN single point of a reference in our DFT code, 2 runs (1 to 2 atoms): 4 to 7 s each on 8 vCPUs (AMD EPYC).", "G₀W₀ of the host in our DFT code (2 atoms): 7 s on 16 vCPUs (AMD EPYC).", "G₀W₀ of a doped supercell in our DFT code (54 atoms): 62 s on 16 vCPUs (Intel Xeon)."]}